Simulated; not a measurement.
{"formula": "MgHfN2", "space_group": "Pnma", "property": "relaxed structure and formation energy", "method": {"name": "r²SCAN", "program": "dft", "known_error": "On compounds other than oxides and halides in our tests, it missed measured formation enthalpies by 0.06 eV per atom and volumes by 1.6% on average. Its competing phases and elements may have used any of our builds. Put on one zero, their energies agreed within 0.13 meV per atom in nine of ten, but about one magnetic run in fifty ended in another state."}, "notes": ["A learned potential took the relaxation's first steps, and DFT finished it. No distortion of lower symmetry was looked for, except any that an order of spins or orbitals brings, so the crystal may be unstable against one.", "The values with spin–orbit coupling rest on a further run, with no atom moved. All the others leave it out.", "The hull is built from a list of measured and predicted phases of these elements, in the same method. Most of those were relaxed by a learned potential and then loosely by DFT, which in a few left the potential's cell as it was.", "In our tests the cohesive energies of 22 transition metals missed by 0.4 eV per atom on average, and a compound carries its elements' errors in proportion.", "A label such as N1 counts that element's sites, in the structure's order.", "The formation energy is relative to hcp Mg, hcp Hf and N₂ molecules.", "The relaxed crystal is itself among the listed phases, one from the Materials Project.", "The gap in r²SCAN is typically 20 to 30% too narrow, by our tests."], "values": {"formation_energy_eV_per_atom": -1.631, "energy_above_hull_meV_per_atom": 49, "cohesive_energy_eV_per_atom": 6.04, "band_gap_eV": 1.98, "gap_is_direct": false, "least_direct_gap_eV": 2.05, "density_g_per_cm3": 7.38, "volume_Å3_per_atom": 12.99, "magnetic_order": "none", "formation_energy_with_spin_orbit_eV_per_atom": -1.63, "band_gap_with_spin_orbit_eV": 1.98, "least_direct_gap_with_spin_orbit_eV": 2.05, "dimensions_of_bonding": 3, "is_polar": false, "nearest_neighbours_Å": {"Hf–N": 2.07, "Mg–N": 2.12}, "neighbours": {"Mg": "5 N (1 at 2.12, 1 at 2.18 and 3 at 2.21 Å) [MgN₅ trigonal bipyramid]", "Hf": "5 N at 2.07 to 2.21 Å, 8 Mg (4 at 3.07 and 4 at 3.61 to 3.78 Å) and 4 Hf (2 at 3.14 and 2 at 3.64 Å) [HfN₅ trigonal bipyramid]", "N1": "2 Hf at 2.07 and 2.09 Å and 3 Mg (1 at 2.12 and 2 at 2.21 Å)", "N2": "3 Hf (1 at 2.10 and 2 at 2.21 Å) and 2 Mg at 2.18 and 2.21 Å"}, "shortest_distances_of_other_pairs_Å": {"Mg–Mg": 2.99}, "lowest_mixture_of_other_formulas": [{"formula": "MgHf2N3", "space_group": "Pnma", "share_of_atoms": 0.75, "formation_energy_eV_per_atom": -1.772, "structure_is_from": "Alexandria"}, {"formula": "Mg3N2", "space_group": "Ia-3", "share_of_atoms": 0.208, "formation_energy_eV_per_atom": -0.922, "structure_is_from": "the Materials Project"}, {"formula": "N2", "space_group": "Pa-3", "share_of_atoms": 0.042, "formation_energy_eV_per_atom": -0.016, "structure_is_from": "the Materials Project"}], "energy_above_that_mixture_meV_per_atom": -109}, "structure": {"cell": {"a": 6.368, "b": 4.419, "c": 7.386}, "sites": [["Mg", "4c", 0.0783, 0.25, 0.1187], ["Hf", "4c", 0.0878, 0.25, 0.6304], ["N", "4c", 0.4157, 0.25, 0.632], ["N", "4c", 0.4206, 0.25, 0.1152]], "relaxed_in": "r²SCAN", "before_relaxation": {"source": "a calculated one from the Alexandria database", "space_group": "Pnma", "cell": {"a": 6.407, "b": 4.434, "c": 7.436}, "sites": [["Mg", "4c", 0.0784, 0.25, 0.1187], ["Hf", "4c", 0.0874, 0.25, 0.6303], ["N", "4c", 0.4151, 0.25, 0.6326], ["N", "4c", 0.421, 0.25, 0.1147]]}}, "notes_on_the_results": {"notes": ["Through its 5 N, Mg shares edges with 2 Mg and 4 Hf, and corners with 4 Mg (Mg–N–Mg 116 to 175°) and 4 Hf. Through its 5 N, Hf shares edges with 4 Mg and 2 Hf, and corners with 4 Mg and 4 Hf (Hf–N–Hf 122 to 174°).", "The crystal lies 49 meV per atom above another structure of this formula, one built by analogy with a form of MgZrN₂, in space group I4_1/amd. That structure has a formation energy of −1.680 eV per atom and 11.1 Å³ per atom, and is listed with 8 atoms in its primitive cell. On its own mesh of k-points, that structure's gap is 1.2 eV in r²SCAN.", "No moments survive from a start with parallel spins.", "The band gap is indirect, from Γ to a point near k = (0, 0, 0.25). At their nearest, the two edges' k-points lie 0.21 Å⁻¹ apart. The least direct gap lies at a point near k = (0, 0, 0.1). Here k is in the reciprocal axes of the conventional cell."]}, "run_times": {"relaxation_and_ground_state": ["The learned potential PET-MAD, first guess at the structure, which DFT may not use (16 atoms): 11 s on 4 vCPUs (AMD EPYC).", "r²SCAN single point, 3 runs (16 atoms): from 9 s (45 k-points) to 24 s (200 k-points) on 4 vCPUs (AMD EPYC), summing to 46 s.", "r²SCAN relaxation (16 atoms, 54 k-points, 6 steps): 27 s on 4 vCPUs (AMD EPYC).", "r²SCAN single point with band energies (16 atoms, 54 k-points, bands at 79 k-points): 9 s on 16 vCPUs (AMD EPYC).", "r²SCAN single point with band energies, 2 runs (16 atoms, 54 k-points): 10 s (bands at 7 k-points) and 12 s (bands at 18 k-points) on 4 vCPUs (AMD EPYC).", "r²SCAN+SOC single point with band energies (16 atoms, 45 k-points, bands at 13 k-points): 13 s on 16 vCPUs (AMD EPYC).", "Together these used 13 vCPU-minutes."]}}